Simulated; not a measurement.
{"film": "amorphous Ga–Zn oxide (Ga:Zn = 1:5)", "defect": "one H in an oxygen vacancy", "method": "Plane-wave PAW DFT in VASP 6.6.1, with the potentials In_d, Ga_d_GW, Zn, O and H, at 450 eV, in a periodic amorphous cell of about 72 metal atoms, made self-consistent at the one k-point (¼, ¼, ¼). Each run begins with a rough one in PBEsol, which in a charged cell gives a BRMIX warning, as it starts from neutral atoms. Every run is a single point at a structure that r²SCAN relaxed in our DFT code, in a cell that a learned potential had quenched. A defect's structure is a minimum from a search about one site. It needn't be the lowest there, nor its charge the stable one. The cell has one defect for about 100 O, and a uniform background cancels any charge. Its O are matched to the perfect film's by the least movement, which also names any vacant site, and a distance from the defect is from the nearest of that site and its H. r²SCAN and LAK are meta-GGAs, and HSE06 is a screened hybrid. A shift is a core electron's binding energy, as XPS sees it, less its element's mean in the perfect cell. An initial-state shift has no hole, and is that of the depth of r²SCAN's 1s level, for the metals too. A shift with the hole comes from the cost in total energy of taking an electron from one atom's O 1s, In 3d, Ga 2p or Zn 2p shell and out of the cell, while the valence electrons relax, without spin, and the atoms and the other core electrons are held. That cost less the 1s level's depth is set against its mean over eight O, or two atoms of that metal, drawn at random from the perfect cell, and the difference is added to the initial-state shift. A defect's cell is aligned with the perfect one on the levels of the half of the atoms that lie furthest from the defect. The atoms described are any hydroxyl's O, the nearest metal to any H on metal and, where electrons are trapped, the nearby metal or pair of metals whose spheres gain most s electrons in r²SCAN. Beside an H, those must also match the metals that hold the electrons in our DFT code. If that leaves no O or no metal, the most changed one is added, which is that within 4 Å whose 1s level the defect moves most, up or down. In, Ga and Zn count as bonded to O within 2.65, 2.35 and 2.5 Å, and to H within 2.45, 2.2 and 2.25, and H to O within 1.3. Sites with no such form, which can be most of them, give no value. Two sites that lead to one form count once, and a quantity is over those that have it in all its methods.", "film's_making": "The film is modelled by 7 cubic, periodic and stoichiometric cells of 150 atoms, with no surface and no hydrogen of their own. A learned potential cooled each from a melt, at 30 K/ps from 1,900 to 700 K, at no pressure. Most compositions were cooled more slowly, but those like this one then tend to crystallise. 1 more of this film's cells was dropped for beginning to crystallise. r²SCAN relaxed the cells to zero pressure, though a cube keeps a shear stress of about 1 GPa, and aged them: it put a vacancy (neutral, and +2) or a proton at each O, or a hydride beside each metal atom, relaxed, undid that and relaxed again, and kept any form that was over 0.04 eV lower with no O–O or metal–metal bond. A wider search can still find lower ones. A sputtered or ALD film isn't made so, and its structure may differ.", "known_errors": "An initial-state shift can have the wrong sign beside a defect: in our first 450 or so defects, r²SCAN's hole added 0.4 to 1.0 eV at a hydroxyl, and took 0.3 to 1.0 eV from a metal with trapped electrons, 0.2 ± 0.1 from a hydride's metal and 0.1 ± 0.2 from an O beside a vacancy. Beside a charged defect that was alone, with no free carriers, the shifts would be roughly 0.2 eV higher for each positive charge and lower for each negative one, which can be 100% of them, and that isn't added. The few drawn atoms leave the zero of the shifts with a hole unsure by about 0.04 eV, or 8% of a shift of 0.5 eV. In five defects' cells, a cutoff of 600 eV or four k-points moved r²SCAN's shifts by at most 0.01 eV, or 2% of their mean size. Between gases, such shifts were within about 5% of those of PySCF with all electrons, though each metal had only two or three gases. No larger cell was tried, and no second code has repeated a film.", "lab_check": "Against hydroxyls' measured O 1s shifts in eight crystalline hydroxides and oxyhydroxides, r²SCAN's were 14% (0.16 eV) off on average, mostly too small, which passes our bar of 25%. LAK's and HSE06's were 12% off. In amorphous InGaZnO₄, ZnGa₂O₄ and ZnAl₂O₄, seven separations of O 1s from a metal's line, less the same in that metal's own oxide, were 92% (0.23 eV) off in r²SCAN, which misses that bar, though the sources themselves scatter by 0.1 to 0.3 eV. The shifts of metal–metal bonds in GaSe and InSe had the right sign and were 33% too small, but are too few for a test. No shift at a vacancy or a hydride was checked.", "summary_of": "XPS shifts", "density_g/cm³": 5.27, "cells": 7, "the Ga 2p shift of a metal with a share of the trapped electrons at charge −1 (with two electrons trapped on metals), with the hole, in eV": {"values": 14, "how_many_of_those_are_of_a_form_that": {"is shallow in r²SCAN, and may ionise in a larger cell": 5, "lies over another that a wider search found at its site": 6, "is of a sort that in HSE06 is almost never as stable as charge +1, except in Ga-rich films with no In": 14}, "mean": {"r²SCAN": -0.53, "LAK": -0.53, "HSE06": -0.59}, "standard_deviation": {"r²SCAN": 0.24, "LAK": 0.24}, "least": {"r²SCAN": -0.86, "LAK": -0.89, "HSE06": -0.96}, "most": {"r²SCAN": -0.14, "LAK": -0.13, "HSE06": -0.16}}, "the Ga 2p shift of the nearest metal to an H on metal at charge +1, with the hole, in eV": {"values": 10, "how_many_of_those_are_of_a_form_that": {"leaves a lasting rearrangement of the film": 2}, "mean": {"r²SCAN": 0.3, "LAK": 0.3, "HSE06": 0.31}, "standard_deviation": {"r²SCAN": 0.33, "LAK": 0.33, "HSE06": 0.34}, "least": {"r²SCAN": -0.51, "LAK": -0.52, "HSE06": -0.54}, "most": {"r²SCAN": 0.68, "LAK": 0.66, "HSE06": 0.7}}, "the Ga 2p shift of the nearest metal to an H on metal at charge −1 (with two electrons trapped on metals), with the hole, in eV": {"values": 4, "how_many_of_those_are_of_a_form_that": {"lies over another that a wider search found at its site": 2, "is of a sort that in HSE06 is almost never as stable as charge +1, except in Ga-rich films with no In": 4, "is shallow in r²SCAN, and may ionise in a larger cell": 2}, "mean": {"r²SCAN": -0.06, "LAK": -0.06, "HSE06": -0.07}, "standard_deviation": {"r²SCAN": 0.37, "LAK": 0.36, "HSE06": 0.38}, "least": {"r²SCAN": -0.36, "LAK": -0.37, "HSE06": -0.37}, "most": {"r²SCAN": 0.48, "LAK": 0.47, "HSE06": 0.49}}, "the O 1s shift of the most changed O within 4 Å at charge +1, with the hole, in eV": {"values": 22, "how_many_of_those_are_of_a_form_that": {"lies over another that a wider search found at its site": 2, "leaves a lasting rearrangement of the film": 3}, "mean": {"r²SCAN": 0.14, "LAK": 0.16, "HSE06": 0.15}, "standard_deviation": {"r²SCAN": 0.52, "LAK": 0.52, "HSE06": 0.55}, "least": {"r²SCAN": -0.63, "LAK": -0.63, "HSE06": -0.69}, "most": {"r²SCAN": 0.93, "LAK": 0.94, "HSE06": 0.96}, "mean_by_the_atom's_neighbours,_or_for_a_hydroxyl's_H_by_its_O's": {"GaZn2 (7 values)": {"r²SCAN": -0.1, "LAK": -0.08, "HSE06": -0.11}, "GaZn3 (7 values)": {"r²SCAN": 0.61, "LAK": 0.62, "HSE06": 0.65}, "Zn3 (4 values)": {"r²SCAN": -0.48, "LAK": -0.47, "HSE06": -0.53}, "Zn4 (3 values)": {"r²SCAN": 0.3, "LAK": 0.3, "HSE06": 0.32}}}, "the O 1s shift of the most changed O within 4 Å at charge −1 (with two electrons trapped on metals), with the hole, in eV": {"values": 25, "how_many_of_those_are_of_a_form_that": {"is shallow in r²SCAN, and may ionise in a larger cell": 12, "lies over another that a wider search found at its site": 12, "is of a sort that in HSE06 is almost never as stable as charge +1, except in Ga-rich films with no In": 25, "relaxes to another structure in HSE06": 1}, "mean": {"r²SCAN": -0.31, "LAK": -0.32, "HSE06": -0.34}, "standard_deviation": {"r²SCAN": 0.48, "LAK": 0.49, "HSE06": 0.51}, "least": {"r²SCAN": -1.16, "LAK": -1.2, "HSE06": -1.22}, "most": {"r²SCAN": 0.93, "LAK": 0.93, "HSE06": 0.96}, "mean_by_the_atom's_neighbours,_or_for_a_hydroxyl's_H_by_its_O's": {"GaZn2 (3 values)": {"r²SCAN": -0.78, "LAK": -0.77, "HSE06": -0.81}, "GaZn3 (9 values)": {"r²SCAN": -0.04, "LAK": -0.06, "HSE06": -0.06}, "Zn4 (7 values)": {"r²SCAN": -0.47, "LAK": -0.51, "HSE06": -0.54}}}, "the Zn 2p shift of a metal with a share of the trapped electrons at charge −1 (with two electrons trapped on metals), with the hole, in eV": {"values": 31, "how_many_of_those_are_of_a_form_that": {"is shallow in r²SCAN, and may ionise in a larger cell": 15, "lies over another that a wider search found at its site": 16, "is of a sort that in HSE06 is almost never as stable as charge +1, except in Ga-rich films with no In": 31, "relaxes to another structure in HSE06": 1}, "mean": {"r²SCAN": -0.05, "LAK": -0.09, "HSE06": -0.14}, "standard_deviation": {"r²SCAN": 0.31, "LAK": 0.33, "HSE06": 0.35}, "least": {"r²SCAN": -0.61, "LAK": -0.72, "HSE06": -0.79}, "most": {"r²SCAN": 0.61, "LAK": 0.59, "HSE06": 0.54}, "mean_by_the_atom's_neighbours,_or_for_a_hydroxyl's_H_by_its_O's": {"2 O (3 values)": {"r²SCAN": 0.1, "LAK": 0.07, "HSE06": -0.01}, "2 O and 1 H (6 values)": {"r²SCAN": 0.2, "LAK": 0.15, "HSE06": 0.13}, "3 O (19 values)": {"r²SCAN": -0.16, "LAK": -0.2}}}, "the Zn 2p shift of the nearest metal to an H on metal at charge +1, with the hole, in eV": {"values": 12, "how_many_of_those_are_of_a_form_that": {"lies over another that a wider search found at its site": 2, "leaves a lasting rearrangement of the film": 1}, "mean": {"r²SCAN": 0.34, "LAK": 0.31, "HSE06": 0.34}, "standard_deviation": {"r²SCAN": 0.26, "LAK": 0.27, "HSE06": 0.28}, "least": {"r²SCAN": -0.06, "LAK": -0.12, "HSE06": -0.1}, "most": {"r²SCAN": 0.77, "LAK": 0.79, "HSE06": 0.81}}, "the Zn 2p shift of the nearest metal to an H on metal at charge −1 (with two electrons trapped on metals), with the hole, in eV": {"values": 19, "how_many_of_those_are_of_a_form_that": {"is shallow in r²SCAN, and may ionise in a larger cell": 9, "lies over another that a wider search found at its site": 9, "is of a sort that in HSE06 is almost never as stable as charge +1, except in Ga-rich films with no In": 19, "relaxes to another structure in HSE06": 1}, "mean": {"r²SCAN": 0.09, "LAK": 0.07, "HSE06": 0.05}, "standard_deviation": {"r²SCAN": 0.28, "LAK": 0.29, "HSE06": 0.31}, "least": {"r²SCAN": -0.41, "LAK": -0.43, "HSE06": -0.5}, "most": {"r²SCAN": 0.46, "LAK": 0.46, "HSE06": 0.44}, "mean_by_the_atom's_neighbours,_or_for_a_hydroxyl's_H_by_its_O's": {"3 O and 1 H (14 values)": {"r²SCAN": 0.06, "LAK": 0.03, "HSE06": 0.01}}}, "the change from the perfect film in the mean initial-state shift of the O within 4 Å of the defect at charge +1, in eV": {"values": 22, "how_many_of_those_are_of_a_form_that": {"lies over another that a wider search found at its site": 2, "leaves a lasting rearrangement of the film": 3}, "mean": {"r²SCAN": 0.1}, "standard_deviation": {"r²SCAN": 0.13}, "least": {"r²SCAN": -0.2}, "most": {"r²SCAN": 0.28}}, "the change from the perfect film in the mean initial-state shift of the O within 4 Å of the defect at charge −1 (with two electrons trapped on metals), in eV": {"values": 25, "how_many_of_those_are_of_a_form_that": {"is shallow in r²SCAN, and may ionise in a larger cell": 12, "lies over another that a wider search found at its site": 12, "is of a sort that in HSE06 is almost never as stable as charge +1, except in Ga-rich films with no In": 25, "relaxes to another structure in HSE06": 1}, "mean": {"r²SCAN": -0.11}, "standard_deviation": {"r²SCAN": 0.08}, "least": {"r²SCAN": -0.33}, "most": {"r²SCAN": 0.1}}, "the change from the perfect film in the number of the cell's O with an initial-state shift of over +0.8 eV at charge +1": {"values": 22, "how_many_of_those_are_of_a_form_that": {"lies over another that a wider search found at its site": 2, "leaves a lasting rearrangement of the film": 3}, "mean": {"r²SCAN": 0.82}, "standard_deviation": {"r²SCAN": 0.8}, "least": {"r²SCAN": -1.0}, "most": {"r²SCAN": 2.0}}, "the change from the perfect film in the number of the cell's O with an initial-state shift of over +0.8 eV at charge −1 (with two electrons trapped on metals)": {"values": 25, "how_many_of_those_are_of_a_form_that": {"is shallow in r²SCAN, and may ionise in a larger cell": 12, "lies over another that a wider search found at its site": 12, "is of a sort that in HSE06 is almost never as stable as charge +1, except in Ga-rich films with no In": 25, "relaxes to another structure in HSE06": 1}, "mean": {"r²SCAN": -0.24}, "standard_deviation": {"r²SCAN": 0.88}, "least": {"r²SCAN": -2.0}, "most": {"r²SCAN": 2.0}}}